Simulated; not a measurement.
{"material": "amorphous SiO₂/largely crystalline HfO₂ with an oxide layer of 75% Pm and 25% Eu", "family": "dipole layers between amorphous silica and largely crystalline hafnia", "design": {"dopant": "Eu", "codopant": "Pm", "share": 75}, "added_cations_1e14_per_cm2": {"Eu": 1.81, "Pm": 5.44}, "method": "Learned potentials made this structure. NEP89 quenched the two films, and PET-MAD relaxed them, and then, with every mass set to 25 u, melted the middle of the stack at 5000 K, held it at 3200 K for 4.5 ps, cooled it to 1400 K in 9 ps and then to 100 K, and relaxed it. r²SCAN in VASP at 420 eV (PAW, Γ point, dipole correction) then relaxed it for up to 12 steps, towards 0.12 eV/Å. Atoms tagged 0 stayed where the potentials put them, and those tagged 2 moved as one body. A threshold shift is the vacuum step of a blank, which is the same stack with a layer of HfO₂, less this stack's. The learned potential is poor for open 4f shells, so it melted Y in place of Eu, and only the DFT relaxation tells the two apart. There Eu is trivalent, with its 4f electrons held in the core, so their levels are left out of the gap. The learned potential is poor for open 4f shells, so it melted La in place of Pm, and only the DFT relaxation tells the two apart. There Pm is trivalent, with its 4f electrons held in the core, so their levels are left out of the gap. Our DFT code has no PAW file of Eu, Gd or Yb with 4f in the core, so VASP calculated these cells. The undoped ones are our DFT code's.", "check_against_measurements": "This method missed its check: for six elements, differences between mean shifts were 0.32 V off, where 0.25 was allowed and predicting no change gives 0.44. That supports a large change's direction, and not its size. The other quantities are unchecked. No measured shift was compared for Eu. No measured shift was compared for Pm.", "limits": "There is no silicon channel, gate metal or fixed charge, and the layer was put at the interface by hand. The potentials have no explicit long-range electrostatics. PET-MAD's energies favour large dipoles more than r²SCAN's do, so it probably exaggerates differences between layers. The slab's free faces can set its gap. The melt's height is fixed by an assumed volume for each oxide, which the added thickness mostly repeats.", "note": "This is one small glass. Its step scatters from glass to glass by 0.6 to 1.2 V, depending on the layer, so only the mean of many is a prediction. A state's shares are of its weight inside VASP's PAW spheres, and another division would give other shares.", "caution": "Some of these results are doubtful; see the notes after them.", "zero_of_the_shifts": "The blank only adds HfO₂ to HfO₂, which should shift nothing, yet its vacuum step lies 0.26 ± 0.05 V from that of the stack with no layer, for an unknown cause. So the zero of these shifts is unsure by about that much, and those from the blank were mostly more negative than the measured ones.", "threshold_shift_of_all_cells_V": {"mean": -0.5, "standard_error": 0.063, "cells": 128, "mean_from_the_stack_with_no_layer": -0.236}, "r2SCAN": {"vacuum_step_hafnia_less_silica_eV": -0.635, "slab_gap_eV": 3.915, "highest_filled_state_shares": {"O": 0.95, "Si": 0.0, "Hf": 0.0, "Pm": 0.01, "Eu": 0.04}, "lowest_empty_state_shares": {"O": 0.22, "Si": 0.02, "Hf": 0.12, "Pm": 0.6, "Eu": 0.04}, "threshold_shift_V": -0.914, "largest_force_left_eV_per_angstrom": 0.208, "dopants": {"Eu": {"effective_coordination_number": 4.46, "oxygen_bond_angstrom": 2.252, "share_of_its_oxygens_on_Si": 0.78, "share_of_its_oxygens_on_Hf": 0.33}, "Pm": {"effective_coordination_number": 4.99, "oxygen_bond_angstrom": 2.334, "share_of_its_oxygens_on_Si": 0.58, "share_of_its_oxygens_on_Hf": 0.42}}, "Si_O_Si_bridges": 39, "oxygens_on_one_Si": 18, "O_O_bonds": 0}, "structure_from_the_learned_potentials": {"cell_angstrom": [10.5, 10.5, 30.0], "elements": "O O Si O O O O O O O Si O O O Si Si O O Si Si O O Si Si O O Si O Si Si O Si Si Si Si Si O Si Si O Si O Si O O O O O Si O O O O O O Si O O O O O O O Si O O Si O O O O O Hf O O Hf O O O O O Hf Hf Hf O Hf O O O O Hf O O O Hf O O Hf Hf O O O O O O O Hf O O O Hf Hf Hf O O O O O O O O Hf O O O Hf Hf Hf O Hf O Hf O O Hf O O O O Hf Hf Hf O O Pm O O O O O O O Pm Eu Pm Pm Pm O O Eu O Pm O O", "tags": "01011101001011010000100101111100011100000000010100001111011111011111100021121221221111222221221111221121121221112112212122112112122221121122122111111111111111111111", "positions_angstrom": [[8.918, 8.432, 8.638], [4.177, 7.072, 14.498], [9.775, 1.052, 7.405], [0.37, 7.86, 10.774], [0.164, 6.4, 8.716], [6.468, 2.328, 11.368], [4.837, 8.443, 8.236], [2.934, 2.017, 15.085], [6.283, 1.078, 8.852], [0.777, 1.049, 6.817], [5.253, 8.03, 13.701], [5.702, 6.305, 5.808], [0.033, 10.39, 11.487], [4.8, 6.721, 10.221], [7.134, 6.383, 6.68], [0.747, 3.117, 11.091], [3.78, 4.45, 5.553], [2.109, 9.531, 5.692], [1.842, 8.138, 6.534], [5.511, 2.351, 8.206], [8.801, 6.114, 17.004], [2.535, 3.349, 7.507], [4.111, 5.93, 6.204], [6.723, 3.67, 12.285], [6.579, 3.515, 7.984], [6.156, 8.737, 14.807], [9.632, 0.833, 10.595], [4.264, 8.884, 12.691], [2.006, 0.747, 15.476], [9.773, 7.4, 9.64], [4.159, 5.885, 7.828], [8.142, 3.76, 7.706], [2.794, 3.078, 9.076], [9.678, 4.726, 17.085], [9.001, 4.886, 10.572], [2.899, 6.224, 13.79], [8.94, 2.442, 7.105], [2.239, 0.499, 6.39], [9.228, 8.556, 7.048], [8.087, 7.658, 6.278], [5.133, 6.892, 8.671], [8.111, 5.044, 6.681], [3.501, 2.99, 6.242], [4.367, 2.756, 9.275], [4.866, 2.257, 6.732], [8.08, 0.373, 10.715], [2.849, 6.98, 5.885], [6.424, 3.473, 13.846], [3.508, 9.333, 8.566], [3.264, 0.193, 7.672], [6.653, 6.576, 8.222], [2.259, 8.384, 8.103], [5.926, 6.954, 12.65], [8.67, 6.461, 10.428], [0.133, 4.663, 10.849], [4.11, 10.039, 11.547], [0.204, 7.961, 6.59], [2.724, 4.48, 9.883], [3.122, 0.582, 12.226], [8.535, 0.452, 17.024], [5.586, 10.449, 11.122], [1.57, 3.154, 12.443], [8.663, 4.085, 9.217], [6.635, 0.98, 10.477], [3.375, 9.468, 10.176], [8.084, 4.393, 11.826], [4.944, 6.079, 11.698], [1.608, 2.305, 9.884], [1.659, 7.194, 13.962], [9.102, 10.183, 6.795], [2.8, 1.732, 5.46], [9.939, 0.973, 9.024], [10.29, 8.012, 24.114], [5.06, 10.39, 20.864], [8.572, 2.575, 20.67], [6.79, 2.764, 24.116], [1.423, 5.112, 20.817], [1.543, 4.058, 24.488], [3.29, 1.289, 22.726], [3.347, 7.627, 18.829], [10.288, 9.264, 22.53], [3.29, 2.763, 24.114], [4.958, 1.411, 18.793], [10.307, 8.898, 20.454], [10.226, 2.224, 18.711], [8.499, 6.398, 19.189], [8.54, 1.618, 24.54], [3.29, 6.54, 22.728], [6.791, 6.539, 22.728], [8.538, 9.307, 24.488], [8.54, 5.427, 23.015], [8.419, 10.406, 20.812], [10.291, 6.542, 22.724], [1.539, 1.616, 24.538], [1.502, 1.054, 19.15], [5.092, 7.827, 20.555], [1.631, 10.396, 20.859], [10.248, 3.652, 20.417], [3.29, 8.013, 24.115], [5.04, 1.617, 24.54], [3.357, 10.391, 18.797], [0.432, 4.023, 16.325], [10.29, 1.29, 22.728], [0.578, 0.721, 14.639], [10.28, 7.427, 18.983], [5.041, 6.867, 24.54], [5.053, 6.276, 19.111], [6.789, 9.262, 22.532], [10.289, 4.014, 22.534], [6.84, 7.602, 18.629], [6.701, 9.046, 20.393], [8.522, 1.058, 19.132], [6.791, 8.012, 24.115], [3.26, 5.049, 19.016], [8.567, 5.138, 20.832], [5.036, 4.058, 24.489], [8.537, 4.059, 24.49], [6.798, 5.019, 18.881], [6.79, 1.29, 22.728], [4.975, 2.609, 20.449], [8.542, 6.866, 24.54], [5.04, 0.177, 23.015], [1.75, 6.295, 17.175], [4.992, 2.57, 17.111], [3.29, 4.013, 22.53], [3.209, 3.683, 20.467], [6.795, 3.676, 20.421], [1.539, 0.177, 23.013], [5.071, 5.105, 20.858], [5.04, 5.427, 23.016], [5.039, 9.307, 24.488], [8.539, 0.178, 23.015], [6.79, 4.012, 22.532], [6.593, 10.227, 18.67], [3.39, 9.086, 20.395], [1.538, 9.308, 24.486], [1.439, 2.548, 20.649], [8.449, 7.892, 20.605], [3.29, 9.262, 22.531], [10.29, 2.763, 24.116], [1.586, 6.438, 19.196], [1.539, 5.428, 23.016], [1.539, 6.867, 24.54], [4.856, 5.906, 17.078], [2.798, 3.982, 16.756], [5.412, 4.55, 11.721], [6.889, 2.261, 18.893], [10.314, 10.226, 19.002], [1.465, 1.089, 17.001], [3.362, 6.13, 12.185], [2.635, 9.791, 15.241], [10.138, 4.872, 18.714], [3.609, 2.809, 13.033], [9.993, 1.88, 16.26], [3.108, 7.892, 16.506], [6.371, 4.178, 16.357], [7.45, 9.007, 16.807], [8.557, 3.558, 16.752], [3.059, 4.777, 14.465], [1.821, 6.341, 9.978], [3.052, 2.434, 18.792], [1.242, 9.421, 12.95], [1.628, 7.909, 20.63], [9.828, 2.332, 11.195]]}, "structure_after_r2SCAN": {"cell_angstrom": [10.5, 10.5, 30.0], "elements": "O O Si O O O O O O O Si O O O Si Si O O Si Si O O Si Si O O Si O Si Si O Si Si Si Si Si O Si Si O Si O Si O O O O O Si O O O O O O Si O O O O O O O Si O O Si O O O O O Hf O O Hf O O O O O Hf Hf Hf O Hf O O O O Hf O O O Hf O O Hf Hf O O O O O O O Hf O O O Hf Hf Hf O O O O O O O O Hf O O O Hf Hf Hf O Hf O Hf O O Hf O O O O Hf Hf Hf O O Pm O O O O O O O Pm Eu Pm Pm Pm O O Eu O Pm O O", "tags": "01011101001011010000100101111100011100000000010100001111011111011111100021121221221111222221221111221121121221112112212122112112122221121122122111111111111111111111", "positions_angstrom": [[8.918, 8.432, 8.638], [4.06, 6.937, 14.387], [9.775, 1.052, 7.405], [0.304, 7.79, 10.849], [0.12, 6.414, 8.721], [6.38, 2.194, 11.378], [4.837, 8.443, 8.236], [2.414, 1.801, 14.992], [6.283, 1.078, 8.852], [0.777, 1.049, 6.817], [5.09, 7.909, 13.576], [5.702, 6.305, 5.808], [0.101, 10.297, 11.347], [4.702, 6.794, 10.196], [7.134, 6.383, 6.68], [0.8, 3.107, 11.084], [3.78, 4.45, 5.553], [2.109, 9.531, 5.692], [1.842, 8.138, 6.534], [5.511, 2.351, 8.206], [8.188, 5.784, 16.64], [2.535, 3.349, 7.507], [4.111, 5.93, 6.204], [6.583, 3.611, 12.158], [6.579, 3.515, 7.984], [5.981, 8.713, 14.604], [9.67, 0.804, 10.595], [4.101, 8.721, 12.542], [1.594, 0.424, 15.258], [9.719, 7.369, 9.673], [4.159, 5.885, 7.828], [8.142, 3.76, 7.706], [2.794, 3.078, 9.076], [9.124, 4.42, 16.724], [8.978, 4.83, 10.61], [2.836, 6.008, 13.67], [8.94, 2.442, 7.105], [2.239, 0.499, 6.39], [9.228, 8.556, 7.048], [8.087, 7.658, 6.278], [5.133, 6.892, 8.671], [8.111, 5.044, 6.681], [3.501, 2.99, 6.242], [4.367, 2.756, 9.275], [4.866, 2.257, 6.732], [8.103, 0.365, 10.731], [2.849, 6.98, 5.885], [6.024, 3.474, 13.676], [3.508, 9.333, 8.566], [3.264, 0.193, 7.672], [6.653, 6.576, 8.222], [2.259, 8.384, 8.103], [5.848, 6.844, 12.581], [8.624, 6.411, 10.457], [0.098, 4.621, 10.877], [4.098, 9.978, 11.501], [0.204, 7.961, 6.59], [2.686, 4.493, 9.829], [3.206, 0.559, 12.233], [7.998, 0.229, 16.696], [5.602, 10.273, 11.046], [1.724, 3.218, 12.355], [8.663, 4.085, 9.217], [6.628, 0.881, 10.463], [3.3, 9.465, 10.155], [8.036, 4.257, 11.833], [4.898, 5.987, 11.584], [1.615, 2.282, 9.858], [1.586, 6.97, 13.847], [9.102, 10.183, 6.795], [2.8, 1.732, 5.46], [9.939, 0.973, 9.024], [9.68, 7.659, 23.708], [4.468, 10.059, 20.502], [7.983, 2.28, 20.283], [6.179, 2.411, 23.71], [0.812, 4.8, 20.425], [0.932, 3.704, 24.082], [2.68, 0.936, 22.321], [2.747, 7.37, 18.467], [9.678, 8.91, 22.124], [2.68, 2.409, 23.708], [4.368, 1.187, 18.335], [9.699, 8.586, 20.066], [9.659, 1.942, 18.356], [7.906, 6.098, 18.841], [7.93, 1.265, 24.134], [2.68, 6.186, 22.322], [6.181, 6.186, 22.322], [7.928, 8.954, 24.082], [7.93, 5.073, 22.61], [7.793, 10.097, 20.408], [9.68, 6.188, 22.318], [0.928, 1.263, 24.132], [0.914, 0.756, 18.782], [4.495, 7.535, 20.174], [1.033, 10.079, 20.47], [9.667, 3.337, 20.031], [2.68, 7.66, 23.709], [4.429, 1.263, 24.134], [2.788, 10.166, 18.458], [-0.085, 3.738, 15.993], [9.679, 0.937, 22.322], [0.287, 0.278, 14.251], [9.669, 7.129, 18.605], [4.43, 6.513, 24.134], [4.456, 6.009, 18.791], [6.179, 8.909, 22.126], [9.679, 3.66, 22.128], [6.28, 7.313, 18.283], [6.099, 8.764, 19.997], [7.963, 0.8, 18.764], [6.181, 7.658, 23.709], [2.667, 4.791, 18.672], [7.954, 4.814, 20.443], [4.425, 3.704, 24.083], [7.926, 3.706, 24.084], [6.192, 4.724, 18.505], [6.18, 0.936, 22.322], [4.352, 2.31, 20.011], [7.932, 6.513, 24.134], [4.43, -0.177, 22.609], [1.181, 5.999, 16.828], [4.462, 2.505, 16.76], [2.679, 3.66, 22.124], [2.596, 3.374, 20.07], [6.197, 3.357, 20.033], [0.928, -0.176, 22.607], [4.479, 4.779, 20.477], [4.429, 5.074, 22.61], [4.429, 8.954, 24.082], [7.928, -0.175, 22.609], [6.179, 3.658, 22.126], [5.947, 9.936, 18.26], [2.792, 8.814, 20.008], [0.928, 8.954, 24.08], [0.862, 2.238, 20.278], [7.852, 7.58, 20.24], [2.68, 8.908, 22.125], [9.68, 2.41, 23.71], [0.988, 6.159, 18.828], [0.929, 5.074, 22.61], [0.928, 6.513, 24.134], [4.264, 5.715, 16.788], [2.264, 3.814, 16.502], [5.456, 4.519, 11.359], [6.296, 1.955, 18.534], [9.709, 9.943, 18.652], [0.838, 0.647, 16.694], [3.339, 5.936, 12.105], [2.404, 9.545, 15.075], [9.552, 4.584, 18.353], [3.546, 2.587, 13.235], [9.466, 1.573, 15.787], [2.618, 7.527, 16.203], [5.889, 4.09, 16.149], [7.003, 8.772, 16.572], [8.005, 3.26, 16.381], [3.007, 4.596, 14.415], [1.873, 6.408, 9.918], [2.421, 2.19, 18.343], [1.182, 9.176, 12.771], [1.02, 7.615, 20.237], [9.91, 2.268, 11.265]]}, "notes_on_the_results": {"known_limit": "Where our DFT code holds a lanthanide's 4f shell in the core, it uses pslibrary's PAW files with an added f projector. That projector was set by agreement with VASP, so a repeat in VASP isn't wholly independent. "}, "run_times": ["melt and quench of 2 cells with the learned potential PET-MAD, 64 runs (164 atoms): 1,916 to 7,999 s each on 4 vCPUs (AMD EPYC, Intel Xeon).", "r²SCAN relaxation in VASP, 128 runs (164 atoms): 861 to 7,116 s each on 16 vCPUs (AMD EPYC, Intel Xeon).", "HSE06 single point in VASP, 4 runs (164 atoms): 1,146 to 2,007 s each on 16 vCPUs (AMD EPYC)."]}